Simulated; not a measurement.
{"material": "amorphous Si₀.₉Nb₀.₁O₂.₀₅ on 4H-SiC", "family": "amorphous insulators on GaN and silicon carbide", "design": {"channel": "4H-SiC", "host": "Si", "guest": "Nb", "share": 0.1, "nitrogen": 0}, "what": "one periodic stack of amorphous Si₀.₉Nb₀.₁O₂.₀₅ and 4H-SiC(0001), with two interfaces", "formula": "Nb4C120H24O84Si151", "method": "Quenched from the melt with the learned potential PET-MAD, and partly relaxed in r²SCAN with the channel's inner planes held. The barriers use this stack's line-up, HSE06 edges for the channel, and dielectric-dependent PBE0 edges for the vibrating glass. The channel is two mirrored halves, whose backs are capped with hydrogen and face each other across a gap.", "check_against_measurements": {"summary": "Barriers for holes were compared with 18 photoemission values from three groups, mostly of simple oxides on GaN. A change of insulator within one group's values was 0.63 eV off, against 1.03 eV for predicting no change, but among the metal oxides alone it was hardly better than predicting no change. Barriers for electrons failed the same check (1.6 eV off, no better than no change), and oxynitrides, the interface's own dipole and the other properties are unchecked.", "properties": {"barrier for holes": {"bar": "missed, with an error in a change of 0.63 eV, where 0.5 was allowed and predicting no change gives 1.03", "least_change_taken_as_resolved": "0.65 eV"}}, "failed": {"barrier for electrons": "an error in a change of 1.63 eV, against a bar of 0.50 and 1.60 for predicting no change"}}, "known_limit": "Against 12 measured cases on GaN and SiC, ten of this method's conduction edges were within about 0.8 eV, as often high as low. MgO's was about 3 eV too low, and that of an oxide of Al and Ti 1.5 eV too high. So a change in the barrier for electrons between insulators was no better than predicting none.", "caveats": ["By our own rule, a cell is partly crystallised if its cations' strongest Bragg peak is over half a perfect crystal's. Glassy ones have 0.15 to 0.4 of it, and some lie between.", "The hybrid's gaps of these glasses can miss those of real films by about 2 eV either way. Silica's is 9.9 eV against a measured 8.9 (Afanas'ev and Stesmans, 2000), and MgO's barriers on GaN are 2.3 eV for holes and 0.1 for electrons, against a measured 1.2 and 2.8 (Supardan and colleagues, 2019)."], "against_photoemission": "This very pair wasn't compared. In the check's SiO₂ on 4H-SiC, the insulator's conduction edge over the channel's valence edge is 0.13 eV above one group's measured value, and the barrier for holes is 0.88 eV above one group's measured value. This design may miss by another amount.", "quench_ps": 13.8, "partly_crystallised": false, "strongest_bragg_peak_of_the_cations": 0.291, "barriers_ev": {"electrons": 1.908, "holes": 3.562}, "r2scan_gap_at_one_k_point_ev": 2.789, "largest_force_left_ev_angstrom": 0.058, "structure_from_learned_potential": {"lattice_angstrom": [[9.228, 5.328, 0.0], [-9.228, 5.328, 0.0], [0.0, 0.0, 47.18]], "sites_fractional": [["Si", 0.996, 0.4977, 0.5812], ["Si", 0.1589, 0.835, 0.5818], ["Si", 0.9957, 0.9985, 0.5801], ["Si", 0.1608, 0.3334, 0.5805], ["Si", 0.3319, 0.6706, 0.5812], ["Si", 0.3273, 0.1703, 0.5788], ["Si", 0.4986, 0.5044, 0.5833], ["Si", 0.6617, 0.8351, 0.5809], ["Si", 0.4971, 0.9984, 0.5789], ["Si", 0.6528, 0.3247, 0.5823], ["Si", 0.8317, 0.6692, 0.5805], ["Si", 0.8321, 0.1694, 0.5803], ["C", 0.1628, 0.6681, 0.5689], ["C", 0.3291, 0.0007, 0.568], ["C", 0.1602, 0.167, 0.567], ["C", 0.3312, 0.5014, 0.5692], ["C", 0.4966, 0.8323, 0.5659], ["C", 0.4969, 0.3379, 0.5675], ["C", 0.6635, 0.6681, 0.5685], ["C", 0.8296, 0.0007, 0.568], ["C", 0.6639, 0.1669, 0.5675], ["C", 0.8258, 0.4959, 0.5697], ["C", 0.9967, 0.8336, 0.566], ["C", 0.9972, 0.3345, 0.5661], ["Si", 0.166, 0.667, 0.5281], ["Si", 0.3321, 0.9995, 0.5276], ["Si", 0.1652, 0.1667, 0.5272], ["Si", 0.3334, 0.5003, 0.5281], ["Si", 0.4995, 0.8329, 0.5268], ["Si", 0.5002, 0.3351, 0.5276], ["Si", 0.6658, 0.6667, 0.5279], ["Si", 0.8325, 0.9999, 0.5276], ["Si", 0.6666, 0.1672, 0.5274], ["Si", 0.8316, 0.4987, 0.5283], ["Si", 0.9997, 0.8334, 0.527], ["Si", 0.9996, 0.3336, 0.527], ["C", 0.1667, 0.5, 0.5142], ["C", 0.3333, 0.8333, 0.5142], ["C", 0.1667, 1.0, 0.5142], ["C", 0.3333, 0.3333, 0.5142], ["C", 0.5, 0.6667, 0.5142], ["C", 0.5, 0.1667, 0.5142], ["C", 0.6667, 0.5, 0.5142], ["C", 0.8333, 0.8333, 0.5142], ["C", 0.6667, 1.0, 0.5142], ["C", 0.8333, 0.3333, 0.5142], ["C", 0.0, 0.6667, 0.5142], ["C", 0.0, 0.1667, 0.5142], ["Si", 0.1667, 0.5, 0.4741], ["Si", 0.3333, 0.8333, 0.4741], ["Si", 0.1667, 1.0, 0.4741], ["Si", 0.3333, 0.3333, 0.4741], ["Si", 0.5, 0.6667, 0.4741], ["Si", 0.5, 0.1667, 0.4741], ["Si", 0.6667, 0.5, 0.4741], ["Si", 0.8333, 0.8333, 0.4741], ["Si", 0.6667, 1.0, 0.4741], ["Si", 0.8333, 0.3333, 0.4741], ["Si", 0.0, 0.6667, 0.4741], ["Si", 0.0, 0.1667, 0.4741], ["C", 0.1667, 0.6667, 0.4607], ["C", 0.3333, 0.0, 0.4607], ["C", 0.1667, 0.1667, 0.4607], ["C", 0.3333, 0.5, 0.4607], ["C", 0.5, 0.8333, 0.4607], ["C", 0.5, 0.3333, 0.4607], ["C", 0.6667, 0.6667, 0.4607], ["C", 0.8333, 0.0, 0.4607], ["C", 0.6667, 0.1667, 0.4607], ["C", 0.8333, 0.5, 0.4607], ["C", 0.0, 0.8333, 0.4607], ["C", 0.0, 0.3333, 0.4607], ["Si", 0.1667, 0.6667, 0.4207], ["Si", 0.3333, 0.0, 0.4207], ["Si", 0.1667, 0.1667, 0.4207], ["Si", 0.3333, 0.5, 0.4207], ["Si", 0.5, 0.8333, 0.4207], ["Si", 0.5, 0.3333, 0.4207], ["Si", 0.6667, 0.6667, 0.4207], ["Si", 0.8333, 0.0, 0.4207], ["Si", 0.6667, 0.1667, 0.4207], ["Si", 0.8333, 0.5, 0.4207], ["Si", 0.0, 0.8333, 0.4207], ["Si", 0.0, 0.3333, 0.4207], ["C", 1.0, 0.5, 0.4075], ["C", 0.1667, 0.8333, 0.4075], ["C", 0.0, 0.0, 0.4075], ["C", 0.1667, 0.3333, 0.4075], ["C", 0.3333, 0.6667, 0.4075], ["C", 0.3333, 0.1667, 0.4075], ["C", 0.5, 0.5, 0.4075], ["C", 0.6667, 0.8333, 0.4075], ["C", 0.5, 1.0, 0.4075], ["C", 0.6667, 0.3333, 0.4075], ["C", 0.8333, 0.6667, 0.4075], ["C", 0.8333, 0.1667, 0.4075], ["Si", 1.0, 0.5, 0.3674], ["Si", 0.1667, 0.8333, 0.3674], ["Si", 0.0, 0.0, 0.3674], ["Si", 0.1667, 0.3333, 0.3674], ["Si", 0.3333, 0.6667, 0.3674], ["Si", 0.3333, 0.1667, 0.3674], ["Si", 0.5, 0.5, 0.3674], ["Si", 0.6667, 0.8333, 0.3674], ["Si", 0.5, 1.0, 0.3674], ["Si", 0.6667, 0.3333, 0.3674], ["Si", 0.8333, 0.6667, 0.3674], ["Si", 0.8333, 0.1667, 0.3674], ["C", 0.1667, 0.6667, 0.354], ["C", 0.3333, 0.0, 0.354], ["C", 0.1667, 0.1667, 0.354], ["C", 0.3333, 0.5, 0.354], ["C", 0.5, 0.8333, 0.354], ["C", 0.5, 0.3333, 0.354], ["C", 0.6667, 0.6667, 0.354], ["C", 0.8333, 0.0, 0.354], ["C", 0.6667, 0.1667, 0.354], ["C", 0.8333, 0.5, 0.354], ["C", 0.0, 0.8333, 0.354], ["C", 0.0, 0.3333, 0.354], ["H", 0.1667, 0.6667, 0.3313], ["H", 0.3333, 0.0, 0.3313], ["H", 0.1667, 0.1667, 0.3313], ["H", 0.3333, 0.5, 0.3313], ["H", 0.5, 0.8333, 0.3313], ["H", 0.5, 0.3333, 0.3313], ["H", 0.6667, 0.6667, 0.3313], ["H", 0.8333, 0.0, 0.3313], ["H", 0.6667, 0.1667, 0.3313], ["H", 0.8333, 0.5, 0.3313], ["H", 0.0, 0.8333, 0.3313], ["H", 0.0, 0.3333, 0.3313], ["Si", 0.9953, 0.507, 0.9978], ["Si", 0.1685, 0.8447, 0.9999], ["Si", 0.0013, 0.0067, 0.9998], ["Si", 0.1663, 0.337, 0.9992], ["Si", 0.3374, 0.6762, 0.9986], ["Si", 0.3416, 0.1743, 0.0003], ["Si", 0.5046, 0.5, 0.9981], ["Si", 0.6648, 0.8379, 0.9999], ["Si", 0.5011, 0.004, 0.0031], ["Si", 0.6681, 0.3346, 0.0046], ["Si", 0.8364, 0.6722, 0.9997], ["Si", 0.8352, 0.171, 0.0006], ["C", 0.1667, 0.6719, 0.0111], ["C", 0.3352, 0.0059, 0.0143], ["C", 0.1694, 0.1711, 0.0124], ["C", 0.3358, 0.5045, 0.0105], ["C", 0.5003, 0.8355, 0.0149], ["C", 0.5026, 0.3385, 0.0152], ["C", 0.6674, 0.6708, 0.0118], ["C", 0.8343, 0.0033, 0.013], ["C", 0.6703, 0.1683, 0.0151], ["C", 0.8343, 0.5058, 0.0141], ["C", 0.9998, 0.84, 0.0134], ["C", 0.0011, 0.341, 0.0125], ["Si", 0.1667, 0.6673, 0.0524], ["Si", 0.3332, 0.0009, 0.0538], ["Si", 0.167, 0.1671, 0.053], ["Si", 0.3339, 0.5008, 0.0523], ["Si", 0.4997, 0.833, 0.054], ["Si", 0.5, 0.3345, 0.0541], ["Si", 0.6666, 0.6671, 0.0527], ["Si", 0.8335, 0.0002, 0.0533], ["Si", 0.6677, 0.1665, 0.0544], ["Si", 0.8342, 0.5016, 0.0538], ["Si", 0.9997, 0.8348, 0.0533], ["Si", 0.0003, 0.3354, 0.0529], ["C", 0.1667, 0.5, 0.0666], ["C", 0.3333, 0.8333, 0.0666], ["C", 0.1667, 1.0, 0.0666], ["C", 0.3333, 0.3333, 0.0666], ["C", 0.5, 0.6667, 0.0666], ["C", 0.5, 0.1667, 0.0666], ["C", 0.6667, 0.5, 0.0666], ["C", 0.8333, 0.8333, 0.0666], ["C", 0.6667, 1.0, 0.0666], ["C", 0.8333, 0.3333, 0.0666], ["C", 0.0, 0.6667, 0.0666], ["C", 0.0, 0.1667, 0.0666], ["Si", 0.1667, 0.5, 0.1067], ["Si", 0.3333, 0.8333, 0.1067], ["Si", 0.1667, 1.0, 0.1067], ["Si", 0.3333, 0.3333, 0.1067], ["Si", 0.5, 0.6667, 0.1067], ["Si", 0.5, 0.1667, 0.1067], ["Si", 0.6667, 0.5, 0.1067], ["Si", 0.8333, 0.8333, 0.1067], ["Si", 0.6667, 1.0, 0.1067], ["Si", 0.8333, 0.3333, 0.1067], ["Si", 0.0, 0.6667, 0.1067], ["Si", 0.0, 0.1667, 0.1067], ["C", 0.1667, 0.6667, 0.1201], ["C", 0.3333, 0.0, 0.1201], ["C", 0.1667, 0.1667, 0.1201], ["C", 0.3333, 0.5, 0.1201], ["C", 0.5, 0.8333, 0.1201], ["C", 0.5, 0.3333, 0.1201], ["C", 0.6667, 0.6667, 0.1201], ["C", 0.8333, 0.0, 0.1201], ["C", 0.6667, 0.1667, 0.1201], ["C", 0.8333, 0.5, 0.1201], ["C", 0.0, 0.8333, 0.1201], ["C", 0.0, 0.3333, 0.1201], ["Si", 0.1667, 0.6667, 0.1601], ["Si", 0.3333, 0.0, 0.1601], ["Si", 0.1667, 0.1667, 0.1601], ["Si", 0.3333, 0.5, 0.1601], ["Si", 0.5, 0.8333, 0.1601], ["Si", 0.5, 0.3333, 0.1601], ["Si", 0.6667, 0.6667, 0.1601], ["Si", 0.8333, 0.0, 0.1601], ["Si", 0.6667, 0.1667, 0.1601], ["Si", 0.8333, 0.5, 0.1601], ["Si", 0.0, 0.8333, 0.1601], ["Si", 0.0, 0.3333, 0.1601], ["C", 1.0, 0.5, 0.1733], ["C", 0.1667, 0.8333, 0.1733], ["C", 0.0, 0.0, 0.1733], ["C", 0.1667, 0.3333, 0.1733], ["C", 0.3333, 0.6667, 0.1733], ["C", 0.3333, 0.1667, 0.1733], ["C", 0.5, 0.5, 0.1733], ["C", 0.6667, 0.8333, 0.1733], ["C", 0.5, 1.0, 0.1733], ["C", 0.6667, 0.3333, 0.1733], ["C", 0.8333, 0.6667, 0.1733], ["C", 0.8333, 0.1667, 0.1733], ["Si", 1.0, 0.5, 0.2135], ["Si", 0.1667, 0.8333, 0.2135], ["Si", 0.0, 0.0, 0.2135], ["Si", 0.1667, 0.3333, 0.2135], ["Si", 0.3333, 0.6667, 0.2135], ["Si", 0.3333, 0.1667, 0.2135], ["Si", 0.5, 0.5, 0.2135], ["Si", 0.6667, 0.8333, 0.2135], ["Si", 0.5, 1.0, 0.2135], ["Si", 0.6667, 0.3333, 0.2135], ["Si", 0.8333, 0.6667, 0.2135], ["Si", 0.8333, 0.1667, 0.2135], ["C", 0.1667, 0.6667, 0.2268], ["C", 0.3333, 0.0, 0.2268], ["C", 0.1667, 0.1667, 0.2268], ["C", 0.3333, 0.5, 0.2268], ["C", 0.5, 0.8333, 0.2268], ["C", 0.5, 0.3333, 0.2268], ["C", 0.6667, 0.6667, 0.2268], ["C", 0.8333, 0.0, 0.2268], ["C", 0.6667, 0.1667, 0.2268], ["C", 0.8333, 0.5, 0.2268], ["C", 0.0, 0.8333, 0.2268], ["C", 0.0, 0.3333, 0.2268], ["H", 0.1667, 0.6667, 0.2495], ["H", 0.3333, 0.0, 0.2495], ["H", 0.1667, 0.1667, 0.2495], ["H", 0.3333, 0.5, 0.2495], ["H", 0.5, 0.8333, 0.2495], ["H", 0.5, 0.3333, 0.2495], ["H", 0.6667, 0.6667, 0.2495], ["H", 0.8333, 0.0, 0.2495], ["H", 0.6667, 0.1667, 0.2495], ["H", 0.8333, 0.5, 0.2495], ["H", 0.0, 0.8333, 0.2495], ["H", 0.0, 0.3333, 0.2495], ["O", 0.97, 0.6307, 0.6906], ["Si", 0.0976, 0.0223, 0.7166], ["Si", 0.2572, 0.8803, 0.8614], ["O", 0.3255, 0.1875, 0.6127], ["O", 0.0357, 0.847, 0.7189], ["O", 0.1886, 0.7222, 0.7346], ["O", 0.6103, 0.4014, 0.7647], ["O", 0.8527, 0.317, 0.7952], ["O", 0.9564, 0.9222, 0.9017], ["O", 0.4951, 0.8601, 0.6611], ["O", 0.4511, 0.3938, 0.7208], ["Si", 0.7653, 0.5474, 0.7587], ["O", 0.8346, 0.8364, 0.8544], ["O", 0.5056, 0.9975, 0.9688], ["O", 0.7682, 0.575, 0.7253], ["O", 0.3286, 0.9324, 0.8923], ["O", 0.1861, 0.7086, 0.859], ["O", 0.6923, 0.5861, 0.6631], ["O", 0.0654, 0.5453, 0.8154], ["Si", 0.509, 0.8628, 0.9532], ["Si", 0.644, 0.8281, 0.7317], ["O", 0.2537, 0.0905, 0.7007], ["O", 0.1636, 0.8762, 0.9668], ["O", 0.997, 0.4755, 0.6157], ["Nb", 0.9756, 0.3301, 0.8878], ["O", 0.8488, 0.6915, 0.6147], ["O", 0.5747, 0.7359, 0.7597], ["O", 0.9352, 0.2503, 0.7156], ["O", 0.592, 0.8651, 0.8581], ["Si", 0.6307, 0.6902, 0.7872], ["O", 0.5512, 0.6048, 0.8514], ["O", 0.1643, 0.112, 0.804], ["O", 0.7339, 0.0432, 0.6863], ["Si", 0.9961, 0.3308, 0.628], ["O", 0.5198, 0.1752, 0.9199], ["O", 0.1987, 0.3312, 0.6957], ["Si", 0.4978, 0.8441, 0.6278], ["O", 0.6675, 0.3149, 0.9702], ["O", 0.501, 0.9845, 0.6132], ["O", 0.6838, 0.0826, 0.8226], ["O", 0.2359, 0.8481, 0.6849], ["O", 0.9955, 0.327, 0.6616], ["O", 0.5169, 0.8412, 0.7158], ["O", 0.1382, 0.4527, 0.8654], ["Si", 0.111, 0.7508, 0.7073], ["O", 0.9987, 0.2182, 0.817], ["O", 0.0643, 0.1116, 0.858], ["O", 0.1219, 0.9089, 0.858], ["O", 0.8521, 0.1695, 0.9657], ["Si", 0.4479, 0.3308, 0.7526], ["O", 0.223, 0.06, 0.9209], ["Nb", 0.8262, 0.6909, 0.6911], ["O", 0.2904, 0.3485, 0.8345], ["Si", 0.4922, 0.0292, 0.9038], ["Si", 0.9856, 0.8367, 0.629], ["O", 0.4989, 0.5396, 0.7993], ["O", 0.383, 0.0681, 0.6519], ["O", 0.9925, 0.9808, 0.6146], ["Si", 0.9951, 0.1823, 0.9504], ["O", 0.9345, 0.4389, 0.9078], ["O", 0.99, 0.2038, 0.9168], ["Si", 0.9871, 0.473, 0.7854], ["Si", 0.8479, 0.2211, 0.8221], ["Si", 0.5674, 0.997, 0.8478], ["O", 0.6466, 0.8485, 0.9652], ["O", 0.4951, 0.0583, 0.698], ["O", 0.1396, 0.3316, 0.6151], ["O", 0.7324, 0.4809, 0.9283], ["O", 0.7185, 0.7733, 0.7083], ["O", 0.8558, 0.6793, 0.9653], ["O", 0.399, 0.9506, 0.8396], ["O", 0.5053, 0.518, 0.6185], ["O", 0.1103, 0.482, 0.7636], ["O", 0.6784, 0.81, 0.8115], ["O", 0.9087, 0.5463, 0.7688], ["Si", 0.1912, 0.5704, 0.7349], ["O", 0.107, 0.5103, 0.7048], ["Si", 0.8547, 0.0789, 0.7107], ["O", 0.9777, 0.0429, 0.6997], ["O", 0.3652, 0.7114, 0.964], ["Si", 0.1784, 0.5789, 0.8411], ["Si", 0.1334, 0.2012, 0.8287], ["O", 0.0136, 0.714, 0.9219], ["Si", 0.3591, 0.4587, 0.7054], ["O", 0.7674, 0.6751, 0.7777], ["Nb", 0.071, 0.9135, 0.9336], ["Si", 0.0581, 0.3523, 0.6931], ["Si", 0.3405, 0.022, 0.6844], ["Si", 0.8968, 0.5837, 0.9415], ["O", 0.3544, 0.6978, 0.6158], ["O", 0.9996, 0.0298, 0.9626], ["O", 0.1315, 0.8363, 0.6163], ["Si", 0.4144, 0.5176, 0.8291], ["O", 0.8516, 0.1899, 0.615], ["O", 0.0991, 0.077, 0.7487], ["O", 0.4383, 0.5436, 0.6759], ["O", 0.3765, 0.1982, 0.9666], ["O", 0.5238, 0.9136, 0.9208], ["O", 0.9559, 0.8347, 0.6621], ["Nb", 0.5506, 0.3307, 0.9438], ["Si", 0.4541, 0.217, 0.6346], ["O", 0.9696, 0.5131, 0.9634], ["O", 0.6397, 0.8382, 0.6156], ["Si", 0.5244, 0.5013, 0.6527], ["O", 0.3301, 0.6092, 0.8278], ["O", 0.5194, 0.48, 0.9639], ["Si", 0.2248, 0.1589, 0.772], ["O", 0.4706, 0.333, 0.6581], ["O", 0.6076, 0.2863, 0.6164], ["O", 0.3361, 0.5601, 0.7286], ["O", 0.1417, 0.3149, 0.9644], ["O", 0.3683, 0.1538, 0.7596], ["Si", 0.9938, 0.9415, 0.8685], ["O", 0.6006, 0.0915, 0.8768], ["Si", 0.6678, 0.7783, 0.8454], ["O", 0.3097, 0.3359, 0.7682], ["O", 0.7747, 0.9916, 0.7394], ["O", 0.8596, 0.2799, 0.8547], ["Si", 0.5596, 0.9533, 0.6898]]}, "structure_after_r2scan": {"lattice_angstrom": [[9.228, 5.328, 0.0], [-9.228, 5.328, 0.0], [0.0, 0.0, 47.18]], "sites_fractional": [["Si", 0.9967, 0.4952, 0.5814], ["Si", 0.1604, 0.8324, 0.5814], ["Si", 0.9964, 0.996, 0.5803], ["Si", 0.1624, 0.3312, 0.5803], ["Si", 0.3326, 0.6679, 0.581], ["Si", 0.3283, 0.1661, 0.5792], ["Si", 0.4999, 0.5014, 0.583], ["Si", 0.6631, 0.8324, 0.5803], ["Si", 0.4983, 0.9957, 0.5789], ["Si", 0.6541, 0.3223, 0.5822], ["Si", 0.8324, 0.6667, 0.5802], ["Si", 0.8328, 0.1667, 0.5802], ["C", 0.1633, 0.6654, 0.5689], ["C", 0.3303, 0.998, 0.5678], ["C", 0.1618, 0.1647, 0.5673], ["C", 0.3324, 0.4992, 0.5691], ["C", 0.4974, 0.8302, 0.5657], ["C", 0.497, 0.3346, 0.5677], ["C", 0.6644, 0.6655, 0.5682], ["C", 0.8309, 0.9988, 0.5679], ["C", 0.6648, 0.1646, 0.5674], ["C", 0.8268, 0.4939, 0.5697], ["C", 0.9975, 0.8317, 0.5659], ["C", 0.9981, 0.3325, 0.5661], ["Si", 0.166, 0.6665, 0.5281], ["Si", 0.3323, 0.999, 0.5276], ["Si", 0.1654, 0.1662, 0.5274], ["Si", 0.3336, 0.4999, 0.5281], ["Si", 0.4995, 0.8325, 0.5268], ["Si", 0.5, 0.3345, 0.5277], ["Si", 0.6659, 0.6662, 0.5278], ["Si", 0.8329, 0.9997, 0.5276], ["Si", 0.6667, 0.1667, 0.5275], ["Si", 0.8317, 0.4982, 0.5283], ["Si", 0.9998, 0.8332, 0.527], ["Si", 0.9997, 0.3333, 0.5271], ["C", 0.1667, 0.5, 0.5142], ["C", 0.3333, 0.8333, 0.5142], ["C", 0.1667, 1.0, 0.5142], ["C", 0.3333, 0.3333, 0.5142], ["C", 0.5, 0.6667, 0.5142], ["C", 0.5, 0.1667, 0.5142], ["C", 0.6667, 0.5, 0.5142], ["C", 0.8333, 0.8333, 0.5142], ["C", 0.6667, 1.0, 0.5142], ["C", 0.8333, 0.3333, 0.5142], ["C", 0.0, 0.6667, 0.5142], ["C", 0.0, 0.1667, 0.5142], ["Si", 0.1667, 0.5, 0.4741], ["Si", 0.3333, 0.8333, 0.4741], ["Si", 0.1667, 1.0, 0.4741], ["Si", 0.3333, 0.3333, 0.4741], ["Si", 0.5, 0.6667, 0.4741], ["Si", 0.5, 0.1667, 0.4741], ["Si", 0.6667, 0.5, 0.4741], ["Si", 0.8333, 0.8333, 0.4741], ["Si", 0.6667, 1.0, 0.4741], ["Si", 0.8333, 0.3333, 0.4741], ["Si", 0.0, 0.6667, 0.4741], ["Si", 0.0, 0.1667, 0.4741], ["C", 0.1667, 0.6667, 0.4607], ["C", 0.3333, 0.0, 0.4607], ["C", 0.1667, 0.1667, 0.4607], ["C", 0.3333, 0.5, 0.4607], ["C", 0.5, 0.8333, 0.4607], ["C", 0.5, 0.3333, 0.4607], ["C", 0.6667, 0.6667, 0.4607], ["C", 0.8333, 0.0, 0.4607], ["C", 0.6667, 0.1667, 0.4607], ["C", 0.8333, 0.5, 0.4607], ["C", 0.0, 0.8333, 0.4607], ["C", 0.0, 0.3333, 0.4607], ["Si", 0.1667, 0.6667, 0.4207], ["Si", 0.3333, 0.0, 0.4207], ["Si", 0.1667, 0.1667, 0.4207], ["Si", 0.3333, 0.5, 0.4207], ["Si", 0.5, 0.8333, 0.4207], ["Si", 0.5, 0.3333, 0.4207], ["Si", 0.6667, 0.6667, 0.4207], ["Si", 0.8333, 0.0, 0.4207], ["Si", 0.6667, 0.1667, 0.4207], ["Si", 0.8333, 0.5, 0.4207], ["Si", 0.0, 0.8333, 0.4207], ["Si", 0.0, 0.3333, 0.4207], ["C", 1.0, 0.5, 0.4075], ["C", 0.1667, 0.8333, 0.4075], ["C", 0.0, 0.0, 0.4075], ["C", 0.1667, 0.3333, 0.4075], ["C", 0.3333, 0.6667, 0.4075], ["C", 0.3333, 0.1667, 0.4075], ["C", 0.5, 0.5, 0.4075], ["C", 0.6667, 0.8333, 0.4075], ["C", 0.5, 1.0, 0.4075], ["C", 0.6667, 0.3333, 0.4075], ["C", 0.8333, 0.6667, 0.4075], ["C", 0.8333, 0.1667, 0.4075], ["Si", 1.0, 0.5, 0.3674], ["Si", 0.1667, 0.8333, 0.3674], ["Si", 0.0, 0.0, 0.3674], ["Si", 0.1667, 0.3333, 0.3674], ["Si", 0.3333, 0.6667, 0.3674], ["Si", 0.3333, 0.1667, 0.3674], ["Si", 0.5, 0.5, 0.3674], ["Si", 0.6667, 0.8333, 0.3674], ["Si", 0.5, 1.0, 0.3674], ["Si", 0.6667, 0.3333, 0.3674], ["Si", 0.8333, 0.6667, 0.3674], ["Si", 0.8333, 0.1667, 0.3674], ["C", 0.1667, 0.6667, 0.354], ["C", 0.3333, 0.0, 0.354], ["C", 0.1667, 0.1667, 0.354], ["C", 0.3333, 0.5, 0.354], ["C", 0.5, 0.8333, 0.354], ["C", 0.5, 0.3333, 0.354], ["C", 0.6667, 0.6667, 0.354], ["C", 0.8333, 0.0, 0.354], ["C", 0.6667, 0.1667, 0.354], ["C", 0.8333, 0.5, 0.354], ["C", 0.0, 0.8333, 0.354], ["C", 0.0, 0.3333, 0.354], ["H", 0.1667, 0.6667, 0.3313], ["H", 0.3333, 0.0, 0.3313], ["H", 0.1667, 0.1667, 0.3313], ["H", 0.3333, 0.5, 0.3313], ["H", 0.5, 0.8333, 0.3313], ["H", 0.5, 0.3333, 0.3313], ["H", 0.6667, 0.6667, 0.3313], ["H", 0.8333, 0.0, 0.3313], ["H", 0.6667, 0.1667, 0.3313], ["H", 0.8333, 0.5, 0.3313], ["H", 0.0, 0.8333, 0.3313], ["H", 0.0, 0.3333, 0.3313], ["Si", 0.9956, 0.5034, 0.9982], ["Si", 0.1694, 0.8412, 1.0], ["Si", 0.0022, 0.0033, 0.0], ["Si", 0.1666, 0.3342, 0.9991], ["Si", 0.3381, 0.6733, 0.9986], ["Si", 0.3423, 0.1714, 0.9999], ["Si", 0.506, 0.497, 0.9977], ["Si", 0.6657, 0.8353, 0.0002], ["Si", 0.5015, 0.0013, 0.0028], ["Si", 0.6683, 0.3312, 0.0042], ["Si", 0.8363, 0.6695, 0.0], ["Si", 0.836, 0.1681, 0.0005], ["C", 0.1674, 0.669, 0.0112], ["C", 0.336, 0.0034, 0.0142], ["C", 0.1704, 0.1689, 0.0124], ["C", 0.3366, 0.5019, 0.0102], ["C", 0.5008, 0.8334, 0.0149], ["C", 0.5032, 0.3357, 0.015], ["C", 0.6679, 0.6683, 0.0118], ["C", 0.8351, 0.0007, 0.0131], ["C", 0.6708, 0.1656, 0.0149], ["C", 0.834, 0.5028, 0.0141], ["C", 0.0005, 0.8371, 0.0134], ["C", 0.0016, 0.3385, 0.0125], ["Si", 0.1668, 0.6668, 0.0524], ["Si", 0.3335, 0.0006, 0.0537], ["Si", 0.1674, 0.1667, 0.053], ["Si", 0.3341, 0.5003, 0.0522], ["Si", 0.4997, 0.8327, 0.0539], ["Si", 0.5, 0.3339, 0.054], ["Si", 0.6665, 0.6665, 0.0527], ["Si", 0.8335, 0.9997, 0.0533], ["Si", 0.6677, 0.166, 0.0543], ["Si", 0.8338, 0.5009, 0.0537], ["Si", 0.9998, 0.8344, 0.0533], ["Si", 0.0003, 0.3349, 0.0529], ["C", 0.1667, 0.5, 0.0666], ["C", 0.3333, 0.8333, 0.0666], ["C", 0.1667, 1.0, 0.0666], ["C", 0.3333, 0.3333, 0.0666], ["C", 0.5, 0.6667, 0.0666], ["C", 0.5, 0.1667, 0.0666], ["C", 0.6667, 0.5, 0.0666], ["C", 0.8333, 0.8333, 0.0666], ["C", 0.6667, 1.0, 0.0666], ["C", 0.8333, 0.3333, 0.0666], ["C", 0.0, 0.6667, 0.0666], ["C", 0.0, 0.1667, 0.0666], ["Si", 0.1667, 0.5, 0.1067], ["Si", 0.3333, 0.8333, 0.1067], ["Si", 0.1667, 1.0, 0.1067], ["Si", 0.3333, 0.3333, 0.1067], ["Si", 0.5, 0.6667, 0.1067], ["Si", 0.5, 0.1667, 0.1067], ["Si", 0.6667, 0.5, 0.1067], ["Si", 0.8333, 0.8333, 0.1067], ["Si", 0.6667, 1.0, 0.1067], ["Si", 0.8333, 0.3333, 0.1067], ["Si", 0.0, 0.6667, 0.1067], ["Si", 0.0, 0.1667, 0.1067], ["C", 0.1667, 0.6667, 0.1201], ["C", 0.3333, 0.0, 0.1201], ["C", 0.1667, 0.1667, 0.1201], ["C", 0.3333, 0.5, 0.1201], ["C", 0.5, 0.8333, 0.1201], ["C", 0.5, 0.3333, 0.1201], ["C", 0.6667, 0.6667, 0.1201], ["C", 0.8333, 0.0, 0.1201], ["C", 0.6667, 0.1667, 0.1201], ["C", 0.8333, 0.5, 0.1201], ["C", 0.0, 0.8333, 0.1201], ["C", 0.0, 0.3333, 0.1201], ["Si", 0.1667, 0.6667, 0.1601], ["Si", 0.3333, 0.0, 0.1601], ["Si", 0.1667, 0.1667, 0.1601], ["Si", 0.3333, 0.5, 0.1601], ["Si", 0.5, 0.8333, 0.1601], ["Si", 0.5, 0.3333, 0.1601], ["Si", 0.6667, 0.6667, 0.1601], ["Si", 0.8333, 0.0, 0.1601], ["Si", 0.6667, 0.1667, 0.1601], ["Si", 0.8333, 0.5, 0.1601], ["Si", 0.0, 0.8333, 0.1601], ["Si", 0.0, 0.3333, 0.1601], ["C", 1.0, 0.5, 0.1733], ["C", 0.1667, 0.8333, 0.1733], ["C", 0.0, 0.0, 0.1733], ["C", 0.1667, 0.3333, 0.1733], ["C", 0.3333, 0.6667, 0.1733], ["C", 0.3333, 0.1667, 0.1733], ["C", 0.5, 0.5, 0.1733], ["C", 0.6667, 0.8333, 0.1733], ["C", 0.5, 1.0, 0.1733], ["C", 0.6667, 0.3333, 0.1733], ["C", 0.8333, 0.6667, 0.1733], ["C", 0.8333, 0.1667, 0.1733], ["Si", 1.0, 0.5, 0.2135], ["Si", 0.1667, 0.8333, 0.2135], ["Si", 0.0, 0.0, 0.2135], ["Si", 0.1667, 0.3333, 0.2135], ["Si", 0.3333, 0.6667, 0.2135], ["Si", 0.3333, 0.1667, 0.2135], ["Si", 0.5, 0.5, 0.2135], ["Si", 0.6667, 0.8333, 0.2135], ["Si", 0.5, 1.0, 0.2135], ["Si", 0.6667, 0.3333, 0.2135], ["Si", 0.8333, 0.6667, 0.2135], ["Si", 0.8333, 0.1667, 0.2135], ["C", 0.1667, 0.6667, 0.2268], ["C", 0.3333, 0.0, 0.2268], ["C", 0.1667, 0.1667, 0.2268], ["C", 0.3333, 0.5, 0.2268], ["C", 0.5, 0.8333, 0.2268], ["C", 0.5, 0.3333, 0.2268], ["C", 0.6667, 0.6667, 0.2268], ["C", 0.8333, 0.0, 0.2268], ["C", 0.6667, 0.1667, 0.2268], ["C", 0.8333, 0.5, 0.2268], ["C", 0.0, 0.8333, 0.2268], ["C", 0.0, 0.3333, 0.2268], ["H", 0.1667, 0.6667, 0.2495], ["H", 0.3333, 0.0, 0.2495], ["H", 0.1667, 0.1667, 0.2495], ["H", 0.3333, 0.5, 0.2495], ["H", 0.5, 0.8333, 0.2495], ["H", 0.5, 0.3333, 0.2495], ["H", 0.6667, 0.6667, 0.2495], ["H", 0.8333, 0.0, 0.2495], ["H", 0.6667, 0.1667, 0.2495], ["H", 0.8333, 0.5, 0.2495], ["H", 0.0, 0.8333, 0.2495], ["H", 0.0, 0.3333, 0.2495], ["O", 0.9862, 0.615, 0.6876], ["Si", 0.1071, 0.998, 0.7167], ["Si", 0.2705, 0.859, 0.8605], ["O", 0.327, 0.1734, 0.6134], ["O", 0.0452, 0.8229, 0.7176], ["O", 0.2006, 0.7049, 0.7337], ["O", 0.6207, 0.3787, 0.7627], ["O", 0.8691, 0.2899, 0.794], ["O", 0.9635, 0.9031, 0.9003], ["O", 0.5039, 0.8501, 0.6607], ["O", 0.4592, 0.3741, 0.7196], ["Si", 0.7772, 0.5233, 0.757], ["O", 0.8452, 0.8093, 0.8531], ["O", 0.5064, 0.9922, 0.9686], ["O", 0.7866, 0.5475, 0.7235], ["O", 0.3399, 0.9241, 0.891], ["O", 0.2087, 0.6881, 0.859], ["O", 0.7007, 0.5684, 0.6621], ["O", 0.0749, 0.5222, 0.8157], ["Si", 0.5112, 0.8576, 0.9534], ["Si", 0.657, 0.8075, 0.7313], ["O", 0.2646, 0.0705, 0.7013], ["O", 0.165, 0.8695, 0.9667], ["O", 0.9979, 0.4709, 0.616], ["Nb", 0.9863, 0.3092, 0.8865], ["O", 0.8506, 0.6884, 0.6144], ["O", 0.5844, 0.7155, 0.7591], ["O", 0.9492, 0.2318, 0.7154], ["O", 0.6056, 0.8427, 0.8577], ["Si", 0.6418, 0.6663, 0.7859], ["O", 0.5607, 0.58, 0.8503], ["O", 0.184, 0.0856, 0.8036], ["O", 0.7469, 0.0242, 0.6862], ["Si", 0.9979, 0.3261, 0.6278], ["O", 0.5286, 0.1686, 0.9186], ["O", 0.2102, 0.318, 0.6935], ["Si", 0.5011, 0.8382, 0.6273], ["O", 0.6658, 0.3064, 0.97], ["O", 0.5039, 0.9793, 0.6132], ["O", 0.6977, 0.0554, 0.8219], ["O", 0.2516, 0.8331, 0.6841], ["O", 0.9991, 0.3172, 0.6615], ["O", 0.5308, 0.8195, 0.7148], ["O", 0.1532, 0.4293, 0.8645], ["Si", 0.1246, 0.7308, 0.7057], ["O", 0.0123, 0.1876, 0.8154], ["O", 0.0795, 0.0851, 0.8568], ["O", 0.1283, 0.8767, 0.8567], ["O", 0.8543, 0.1643, 0.9656], ["Si", 0.4578, 0.3077, 0.7509], ["O", 0.2273, 0.047, 0.92], ["Nb", 0.8383, 0.6696, 0.6899], ["O", 0.304, 0.3231, 0.8334], ["Si", 0.5029, 0.0222, 0.9028], ["Si", 0.9883, 0.8316, 0.6286], ["O", 0.5124, 0.5142, 0.7982], ["O", 0.4003, 0.0637, 0.6531], ["O", 0.993, 0.9757, 0.6149], ["Si", 0.9969, 0.1746, 0.9507], ["O", 0.9428, 0.4213, 0.904], ["O", 0.9954, 0.1861, 0.917], ["Si", 0.9988, 0.4505, 0.7855], ["Si", 0.8625, 0.1928, 0.8208], ["Si", 0.581, 0.975, 0.8474], ["O", 0.6484, 0.844, 0.9655], ["O", 0.5082, 0.0406, 0.699], ["O", 0.1416, 0.3282, 0.615], ["O", 0.7369, 0.472, 0.9284], ["O", 0.7337, 0.7496, 0.7091], ["O", 0.8552, 0.6752, 0.9655], ["O", 0.4129, 0.9286, 0.8387], ["O", 0.5099, 0.5126, 0.6184], ["O", 0.1249, 0.4662, 0.7637], ["O", 0.6892, 0.7837, 0.8107], ["O", 0.9165, 0.5207, 0.7693], ["Si", 0.2027, 0.5529, 0.7349], ["O", 0.1154, 0.4923, 0.7051], ["Si", 0.8675, 0.0604, 0.7107], ["O", 0.9909, 0.0246, 0.7001], ["O", 0.3666, 0.707, 0.964], ["Si", 0.1925, 0.5557, 0.8406], ["Si", 0.1483, 0.1744, 0.8276], ["O", 0.0157, 0.7032, 0.9225], ["Si", 0.3694, 0.443, 0.7045], ["O", 0.7775, 0.6528, 0.7751], ["Nb", 0.0746, 0.9053, 0.9335], ["Si", 0.0677, 0.3363, 0.6924], ["Si", 0.3555, 0.0072, 0.6848], ["Si", 0.8965, 0.5794, 0.9427], ["O", 0.3563, 0.6936, 0.6155], ["O", 0.0018, 0.0233, 0.9627], ["O", 0.1342, 0.8329, 0.616], ["Si", 0.4258, 0.4924, 0.8276], ["O", 0.8531, 0.1861, 0.6149], ["O", 0.1083, 0.0463, 0.7492], ["O", 0.4521, 0.5382, 0.6762], ["O", 0.3776, 0.193, 0.9661], ["O", 0.5305, 0.9064, 0.9208], ["O", 0.9625, 0.8217, 0.662], ["Nb", 0.5515, 0.3232, 0.9432], ["Si", 0.4585, 0.2082, 0.6347], ["O", 0.9684, 0.5061, 0.9637], ["O", 0.6425, 0.8333, 0.615], ["Si", 0.5321, 0.4928, 0.6521], ["O", 0.3402, 0.5824, 0.8258], ["O", 0.524, 0.4743, 0.9637], ["Si", 0.239, 0.1323, 0.7714], ["O", 0.4699, 0.3235, 0.6578], ["O", 0.6107, 0.2827, 0.6163], ["O", 0.3455, 0.54, 0.7285], ["O", 0.1416, 0.31, 0.9645], ["O", 0.382, 0.1308, 0.7579], ["Si", 0.0042, 0.9148, 0.8673], ["O", 0.6134, 0.0735, 0.8759], ["Si", 0.6785, 0.7535, 0.8446], ["O", 0.3193, 0.309, 0.7673], ["O", 0.7861, 0.9717, 0.7391], ["O", 0.8748, 0.2554, 0.8528], ["Si", 0.5725, 0.9365, 0.6898]]}, "definitions": "The barrier for holes is the channel's valence edge less the insulator's, and that for electrons is the insulator's conduction edge less the channel's. By our own rule, the glass's valence edge passes over one filled level for every 20 anions, which in oxides usually puts it 0.2 to 0.7 eV under the highest, and with nitrogen can put it further. Its conduction edge passes over up to as many empty levels that are spread over fewer than ten atoms.", "run_times": ["r²SCAN and HSE06 on the channel's crystal (8 atoms): 8 s on 16 vCPUs (Intel Xeon).", "melt, quench and vibrations of the glass with PET-MAD, 6 runs (113 atoms): 2,603 to 3,051 s each on 4 vCPUs (AMD EPYC).", "r²SCAN relaxation of the glass in the DFT code, 6 runs (113 atoms): 96 to 999 s each on 16 vCPUs (AMD EPYC, Intel Xeon).", "levels of the glass in the DFT code, once with HSE06 and twice with dielectric-dependent PBE0, 6 runs (113 atoms): 192 to 512 s each on 16 vCPUs (AMD EPYC, Intel Xeon).", "melt and quench of the insulator on the channel with PET-MAD, 10 runs (287 atoms): 746 to 1,639 s each on 16 vCPUs (AMD EPYC, Intel Xeon).", "r²SCAN relaxation of the stack in the DFT code, 10 runs (383 atoms): 158 to 807 s each on 16 vCPUs (AMD EPYC, Intel Xeon)."]}